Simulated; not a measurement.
{"formula": "CrFe2AlC", "space_group": "P4/mmm", "property": "Bader charges", "method": {"name": "r²SCAN, with Bader's analysis of the density", "program": "our DFT code", "known_error": "In our tests on over 100 crystals, our DFT code's and VASP's mean charges of an element differed by 0.01 e in the median, and by about 0.3 e at most, in perchlorates, where our DFT code's match a calculation with all the electrons."}, "notes": ["A Bader charge is not an oxidation state: in a salt it's usually smaller, and in an alloy it also counts how the atoms share the space.", "Our own script averages the atoms' charges, and gives any maximum of the density on a bond between two like atoms of a non-metal or metalloid to those atoms.", "Electrons between the atoms, as in an electride, count as an atom's unless the density has a maximum there.", "The remaining notes are on the crystal's structure and ground state.", "r²SCAN puts the magnetic metals Cr, Fe and Co too low in energy beside many of their compounds, so one that has been made can seem unstable, most of all where that element is among its competing phases.", "r²SCAN can give a metal moments that are too large, or that the real one lacks, and can choose the wrong order."], "structure": {"cell": {"a": 3.808, "c": 3.859}, "sites": [["Cr", "1a", 0, 0, 0], ["Fe", "2e", 0, 0.5, 0.5], ["Al", "1c", 0.5, 0.5, 0], ["C", "1b", 0, 0, 0.5]], "relaxed_in": "r²SCAN", "starting_structure": "a calculated one from the Alexandria database"}, "values": {"mean_charges_e": {"Cr": 0.41, "Fe": 0.11, "Al": 0.94, "C": -1.57}, "mean_basin_volumes_Å3": {"Cr": 11.9, "Fe": 12.2, "Al": 10.5, "C": 9.1}}, "ground_state": {"method": "r²SCAN", "program": "our DFT code", "energy_above_hull_meV_per_atom": 124, "magnetic_order": "ferrimagnetic"}, "run_times": {"this_property": ["Our DFT code, r²SCAN single point with Bader charges (10 atoms, 9×9×9 k-mesh, spin-polarised): 39 s on 16 vCPUs (AMD EPYC)."]}}